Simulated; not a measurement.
{"formula": "Ca2SiSe4", "space_group": "Pnma", "property": "infrared spectrum", "method": {"name": "r²SCAN+rVV10, from the harmonic vibrations at Γ and the Born charges, with the response to a field in r²SCAN", "program": "dft", "known_error": "In our tests of r²SCAN on 200 measured infrared and Raman lines of 41 crystals, half of the frequencies were within 1.6% and nine in ten within 7%, soft ones worst, but no intensity was compared with a measurement."}, "notes": ["By symmetry, the optical modes are 11Ag + 7B1g + 11B2g + 7B3g, seen in Raman spectra alone; 13B1u + 9B2u + 13B3u, seen in infrared spectra alone; and 10Au, seen in neither.", "Only a few kinds of bond are examined in naming a mode's motion, so it may also stretch others.", "The lines are at their harmonic, transverse frequencies. Stability away from Γ wasn't calculated. Intensities are areas, averaged over directions and for a mole of the formula as it's written. A relative one has the largest as 100, and is null where symmetry forbids the line. Brackets give the direction of the field that is absorbed. Only the main shares of the kinetic energy are given.", "The remaining notes are on the crystal's structure and ground state.", "The gap in r²SCAN+rVV10 is typically 20 to 30% too narrow, by our tests."], "caution": "The crystal's structure or ground state is in some doubt; see the notes after the results.", "structure": {"cell": {"a": 14.038, "b": 8.527, "c": 6.521}, "sites": [["Ca", "4a", 0, 0, 0], ["Ca", "4c", 0.2275, 0.25, 0.4767], ["Si", "4c", 0.4074, 0.25, 0.9005], ["Se", "4c", 0.0586, 0.25, 0.7297], ["Se", "4c", 0.4085, 0.25, 0.2464], ["Se", "8d", 0.1702, 0.5399, 0.2606]], "relaxed_in": "r²SCAN+rVV10", "starting_structure": "a calculated one from the Materials Project"}, "values": {"infrared_active_lines": 35, "strongest_line_cm-1": 436, "its_intensity_km_per_mol": 369, "total_intensity_km_per_mol": 2081, "highest_polar_longitudinal_frequency_cm-1": 462, "lines": [{"frequency_cm-1": 30, "symmetry": "Au", "relative_intensity": null, "raman_active": false, "kinetic_energy": "Se 74%, Ca 23%"}, {"frequency_cm-1": 45, "symmetry": "Au", "relative_intensity": null, "raman_active": false, "kinetic_energy": "Se 81%, Ca 17%"}, {"frequency_cm-1": 45, "symmetry": "B2u (∥ b)", "relative_intensity": 0, "raman_active": false, "kinetic_energy": "Se 76%, Ca 24%", "motion": "turns SiSe₄ groups"}, {"frequency_cm-1": 49, "symmetry": "B3g", "relative_intensity": null, "raman_active": true, "kinetic_energy": "Se 68%, Ca 27%"}, {"frequency_cm-1": 50, "symmetry": "B3u (∥ a)", "relative_intensity": 0, "raman_active": false, "kinetic_energy": "Se 76%, Ca 17%", "motion": "shifts SiSe₄ groups"}, {"frequency_cm-1": 58, "symmetry": "Ag", "relative_intensity": null, "raman_active": true, "kinetic_energy": "Se 75%, Ca 21%", "motion": "shifts SiSe₄ groups"}, {"frequency_cm-1": 62, "symmetry": "B1u (∥ c)", "relative_intensity": 0, "raman_active": false, "kinetic_energy": "Se 79%, Ca 17%", "motion": "shifts SiSe₄ groups"}, {"frequency_cm-1": 65, "symmetry": "B2u (∥ b)", "relative_intensity": 0, "raman_active": false, "kinetic_energy": "Se 73%, Ca 27%", "motion": "turns SiSe₄ groups"}, {"frequency_cm-1": 69, "symmetry": "B1u (∥ c)", "relative_intensity": 0, "raman_active": false, "kinetic_energy": "Se 75%, Ca 24%"}, {"frequency_cm-1": 70, "symmetry": "Ag", "relative_intensity": null, "raman_active": true, "kinetic_energy": "Se 79%", "motion": "shifts SiSe₄ groups"}, {"frequency_cm-1": 73, "symmetry": "B2g", "relative_intensity": null, "raman_active": true, "kinetic_energy": "Se 85%", "motion": "shifts SiSe₄ groups"}, {"frequency_cm-1": 78, "symmetry": "Au", "relative_intensity": null, "raman_active": false, "kinetic_energy": "Se 68%, Ca 31%"}, {"frequency_cm-1": 79, "symmetry": "B2g", "relative_intensity": null, "raman_active": true, "kinetic_energy": "Se 77%, Ca 16%", "motion": "shifts SiSe₄ groups"}, {"frequency_cm-1": 84, "symmetry": "B2u (∥ b)", "relative_intensity": 2, "raman_active": false, "kinetic_energy": "Se 65%, Ca 34%", "motion": "bends SiSe₄ groups"}, {"frequency_cm-1": 85, "symmetry": "B1g", "relative_intensity": null, "raman_active": true, "kinetic_energy": "Se 88%", "motion": "shifts SiSe₄ groups"}, {"frequency_cm-1": 88, "symmetry": "B3u (∥ a)", "relative_intensity": 0, "raman_active": false, "kinetic_energy": "Se 82%, Ca 16%", "motion": "turns SiSe₄ groups"}, {"frequency_cm-1": 92, "symmetry": "B3g", "relative_intensity": null, "raman_active": true, "kinetic_energy": "Se 93%"}, {"frequency_cm-1": 95, "symmetry": "B1g", "relative_intensity": null, "raman_active": true, "kinetic_energy": "Se 92%", "motion": "turns SiSe₄ groups"}, {"frequency_cm-1": 98, "symmetry": "B2g", "relative_intensity": null, "raman_active": true, "kinetic_energy": "Se 94%"}, {"frequency_cm-1": 100, "symmetry": "B3g", "relative_intensity": null, "raman_active": true, "kinetic_energy": "Se 98%", "motion": "turns SiSe₄ groups"}, {"frequency_cm-1": 100, "symmetry": "Ag", "relative_intensity": null, "raman_active": true, "kinetic_energy": "Se 92%"}, {"frequency_cm-1": 103, "symmetry": "B1u (∥ c)", "relative_intensity": 0, "raman_active": false, "kinetic_energy": "Se 65%, Ca 33%", "motion": "bends SiSe₄ groups"}, {"frequency_cm-1": 103, "symmetry": "B3u (∥ a)", "relative_intensity": 1, "raman_active": false, "kinetic_energy": "Se 68%, Ca 28%", "motion": "bends SiSe₄ groups"}, {"frequency_cm-1": 106, "symmetry": "B1g", "relative_intensity": null, "raman_active": true, "kinetic_energy": "Se 99%", "motion": "turns SiSe₄ groups"}, {"frequency_cm-1": 112, "symmetry": "Au", "relative_intensity": null, "raman_active": false, "kinetic_energy": "Se 65%, Ca 24%", "motion": "bends SiSe₄ groups"}, {"frequency_cm-1": 116, "symmetry": "B1u (∥ c)", "relative_intensity": 0, "raman_active": false, "kinetic_energy": "Se 65%, Ca 24%", "motion": "bends SiSe₄ groups"}, {"frequency_cm-1": 118, "symmetry": "B3g", "relative_intensity": null, "raman_active": true, "kinetic_energy": "Se 95%", "motion": "bends SiSe₄ groups"}, {"frequency_cm-1": 119, "symmetry": "Ag", "relative_intensity": null, "raman_active": true, "kinetic_energy": "Se 86%"}, {"frequency_cm-1": 122, "symmetry": "Au", "relative_intensity": null, "raman_active": false, "kinetic_energy": "Se 93%", "motion": "turns SiSe₄ groups"}, {"frequency_cm-1": 131, "symmetry": "B2u (∥ b)", "relative_intensity": 0, "raman_active": false, "kinetic_energy": "Se 83%", "motion": "bends SiSe₄ groups"}, {"frequency_cm-1": 132, "symmetry": "B1g", "relative_intensity": null, "raman_active": true, "kinetic_energy": "Se 98%", "motion": "bends SiSe₄ groups"}, {"frequency_cm-1": 134, "symmetry": "B3u (∥ a)", "relative_intensity": 0, "raman_active": false, "kinetic_energy": "Se 72%, Ca 21%", "motion": "bends SiSe₄ groups"}, {"frequency_cm-1": 135, "symmetry": "Ag", "relative_intensity": null, "raman_active": true, "kinetic_energy": "Se 73%, Ca 22%", "motion": "bends SiSe₄ groups"}, {"frequency_cm-1": 138, "symmetry": "B2g", "relative_intensity": null, "raman_active": true, "kinetic_energy": "Se 99%", "motion": "bends SiSe₄ groups"}, {"frequency_cm-1": 142, "symmetry": "B2g", "relative_intensity": null, "raman_active": true, "kinetic_energy": "Se 84%", "motion": "bends SiSe₄ groups"}, {"frequency_cm-1": 142, "symmetry": "B1g", "relative_intensity": null, "raman_active": true, "kinetic_energy": "Se 81%, Ca 17%", "motion": "bends SiSe₄ groups"}, {"frequency_cm-1": 153, "symmetry": "B3g", "relative_intensity": null, "raman_active": true, "kinetic_energy": "Se 96%", "motion": "bends SiSe₄ groups"}, {"frequency_cm-1": 153, "symmetry": "B1u (∥ c)", "relative_intensity": 0, "raman_active": false, "kinetic_energy": "Se 70%, Ca 26%", "motion": "bends SiSe₄ groups"}, {"frequency_cm-1": 158, "symmetry": "Ag", "relative_intensity": null, "raman_active": true, "kinetic_energy": "Se 72%, Ca 23%", "motion": "bends SiSe₄ groups"}, {"frequency_cm-1": 162, "symmetry": "B3u (∥ a)", "relative_intensity": 0, "raman_active": false, "kinetic_energy": "Se 66%, Ca 30%"}, {"frequency_cm-1": 166, "symmetry": "B2u (∥ b)", "relative_intensity": 5, "raman_active": false, "kinetic_energy": "Ca 63%, Se 37%"}, {"frequency_cm-1": 166, "symmetry": "Au", "relative_intensity": null, "raman_active": false, "kinetic_energy": "Ca 62%, Se 38%"}, {"frequency_cm-1": 170, "symmetry": "B3u (∥ a)", "relative_intensity": 4, "raman_active": false, "kinetic_energy": "Ca 52%, Se 47%"}, {"frequency_cm-1": 174, "symmetry": "B1u (∥ c)", "relative_intensity": 66, "raman_active": false, "kinetic_energy": "Ca 73%, Se 27%"}, {"frequency_cm-1": 181, "symmetry": "Au", "relative_intensity": null, "raman_active": false, "kinetic_energy": "Ca 71%, Se 28%"}, {"frequency_cm-1": 182, "symmetry": "B2u (∥ b)", "relative_intensity": 12, "raman_active": false, "kinetic_energy": "Ca 78%, Se 22%"}, {"frequency_cm-1": 183, "symmetry": "B2g", "relative_intensity": null, "raman_active": true, "kinetic_energy": "Se 92%", "motion": "bends SiSe₄ groups"}, {"frequency_cm-1": 187, "symmetry": "B3u (∥ a)", "relative_intensity": 72, "raman_active": false, "kinetic_energy": "Ca 74%, Se 26%"}, {"frequency_cm-1": 188, "symmetry": "B2g", "relative_intensity": null, "raman_active": true, "kinetic_energy": "Ca 81%, Se 18%"}, {"frequency_cm-1": 190, "symmetry": "B1g", "relative_intensity": null, "raman_active": true, "kinetic_energy": "Ca 74%, Se 26%"}, {"frequency_cm-1": 192, "symmetry": "B3g", "relative_intensity": null, "raman_active": true, "kinetic_energy": "Ca 66%, Se 33%"}, {"frequency_cm-1": 194, "symmetry": "B2u (∥ b)", "relative_intensity": 47, "raman_active": false, "kinetic_energy": "Ca 66%, Se 33%"}, {"frequency_cm-1": 194, "symmetry": "B1u (∥ c)", "relative_intensity": 2, "raman_active": false, "kinetic_energy": "Se 51%, Ca 48%"}, {"frequency_cm-1": 196, "symmetry": "Au", "relative_intensity": null, "raman_active": false, "kinetic_energy": "Ca 82%, Se 17%"}, {"frequency_cm-1": 199, "symmetry": "B3u (∥ a)", "relative_intensity": 0, "raman_active": false, "kinetic_energy": "Ca 77%, Se 22%"}, {"frequency_cm-1": 199, "symmetry": "Ag", "relative_intensity": null, "raman_active": true, "kinetic_energy": "Ca 51%, Se 48%"}, {"frequency_cm-1": 199, "symmetry": "B1u (∥ c)", "relative_intensity": 0, "raman_active": false, "kinetic_energy": "Ca 61%, Se 38%"}, {"frequency_cm-1": 209, "symmetry": "B1u (∥ c)", "relative_intensity": 0, "raman_active": false, "kinetic_energy": "Ca 56%, Se 41%"}, {"frequency_cm-1": 209, "symmetry": "B2g", "relative_intensity": null, "raman_active": true, "kinetic_energy": "Se 63%, Ca 37%"}, {"frequency_cm-1": 212, "symmetry": "Ag", "relative_intensity": null, "raman_active": true, "kinetic_energy": "Se 50%, Ca 49%"}, {"frequency_cm-1": 216, "symmetry": "B3u (∥ a)", "relative_intensity": 18, "raman_active": false, "kinetic_energy": "Ca 65%, Se 35%"}, {"frequency_cm-1": 222, "symmetry": "Au", "relative_intensity": null, "raman_active": false, "kinetic_energy": "Ca 81%, Se 19%"}, {"frequency_cm-1": 223, "symmetry": "B2u (∥ b)", "relative_intensity": 36, "raman_active": false, "kinetic_energy": "Ca 80%, Se 20%"}, {"frequency_cm-1": 230, "symmetry": "Ag", "relative_intensity": null, "raman_active": true, "kinetic_energy": "Se 94%", "motion": "stretches Si–Se symmetrically"}, {"frequency_cm-1": 231, "symmetry": "B3u (∥ a)", "relative_intensity": 0, "raman_active": false, "kinetic_energy": "Se 84%, Ca 16%", "motion": "stretches Si–Se symmetrically"}, {"frequency_cm-1": 237, "symmetry": "B1u (∥ c)", "relative_intensity": 47, "raman_active": false, "kinetic_energy": "Se 62%, Ca 37%"}, {"frequency_cm-1": 244, "symmetry": "B2g", "relative_intensity": null, "raman_active": true, "kinetic_energy": "Se 57%, Ca 43%"}, {"frequency_cm-1": 248, "symmetry": "B3u (∥ a)", "relative_intensity": 3, "raman_active": false, "kinetic_energy": "Ca 80%, Se 19%"}, {"frequency_cm-1": 253, "symmetry": "B1u (∥ c)", "relative_intensity": 0, "raman_active": false, "kinetic_energy": "Ca 78%, Se 21%"}, {"frequency_cm-1": 391, "symmetry": "B2u (∥ b)", "relative_intensity": 74, "raman_active": false, "kinetic_energy": "Si 82%, Se 17%", "motion": "stretches Si–Se antisymmetrically"}, {"frequency_cm-1": 393, "symmetry": "B3g", "relative_intensity": null, "raman_active": true, "kinetic_energy": "Si 83%, Se 17%", "motion": "stretches Si–Se antisymmetrically"}, {"frequency_cm-1": 400, "symmetry": "Ag", "relative_intensity": null, "raman_active": true, "kinetic_energy": "Si 84%, Se 16%", "motion": "stretches Si–Se antisymmetrically"}, {"frequency_cm-1": 402, "symmetry": "B2g", "relative_intensity": null, "raman_active": true, "kinetic_energy": "Si 83%, Se 17%", "motion": "stretches Si–Se antisymmetrically"}, {"frequency_cm-1": 404, "symmetry": "B1g", "relative_intensity": null, "raman_active": true, "kinetic_energy": "Si 82%, Se 17%", "motion": "stretches Si–Se antisymmetrically"}, {"frequency_cm-1": 409, "symmetry": "Au", "relative_intensity": null, "raman_active": false, "kinetic_energy": "Si 81%, Se 16%", "motion": "stretches Si–Se antisymmetrically"}, {"frequency_cm-1": 412, "symmetry": "B3u (∥ a)", "relative_intensity": 62, "raman_active": false, "kinetic_energy": "Si 81%, Se 16%", "motion": "stretches Si–Se antisymmetrically"}, {"frequency_cm-1": 430, "symmetry": "B1u (∥ c)", "relative_intensity": 8, "raman_active": false, "kinetic_energy": "Si 80%, Se 17%", "motion": "stretches Si–Se antisymmetrically"}, {"frequency_cm-1": 432, "symmetry": "Ag", "relative_intensity": null, "raman_active": true, "kinetic_energy": "Si 85%", "motion": "stretches Si–Se antisymmetrically"}, {"frequency_cm-1": 436, "symmetry": "B1u (∥ c)", "relative_intensity": 100, "raman_active": false, "kinetic_energy": "Si 85%", "motion": "stretches Si–Se antisymmetrically"}, {"frequency_cm-1": 439, "symmetry": "B2g", "relative_intensity": null, "raman_active": true, "kinetic_energy": "Si 85%", "motion": "stretches Si–Se antisymmetrically"}, {"frequency_cm-1": 445, "symmetry": "B3u (∥ a)", "relative_intensity": 0, "raman_active": false, "kinetic_energy": "Si 85%", "motion": "stretches Si–Se antisymmetrically"}]}, "ground_state": {"method": "r²SCAN+rVV10", "program": "dft", "energy_above_hull_meV_per_atom": 8, "magnetic_order": "none"}, "notes_on_the_results": {"notes": ["The Born charges, as means over directions and each element's atoms, are 2.36 for Ca, 2.56 for Si and −1.82 for Se. A line's dipole needn't follow from the mean Born charges, since their principal values run from 1.37 to 2.88 for Ca and from −2.92 to −1.32 for Se.", "The remaining notes are on the crystal's structure and ground state.", "Learned potentials relaxed some other structures of this formula and put them higher, and DFT didn't calculate them, so one may still be lower."]}, "run_times": {"this_property": ["r²SCAN+rVV10 finite-difference Γ-point phonons with their ground state (28 atoms, 24 k-points): 7.7 min on 16 vCPUs (AMD EPYC).", "r²SCAN DFPT permittivity and Born charges with their ground state (28 atoms, 24 k-points, further k-points of its own for the field's response): 1.9 min on 16 vCPUs (AMD EPYC).", "Together these used 2.5 vCPU-hours."]}}